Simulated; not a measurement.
{"formula": "La4Y3", "space_group": "I4/mmm", "property": "magnetic ground state among collinear orders", "method": {"name": "r²SCAN", "program": "dft", "known_error": "On metals with no moment on V to Ni or in an f shell in our tests, it told rightly whether a magnet has a net moment or is an antiferromagnet in 4 of 7, gave moments to 7 of 18 that have no magnetic order, and made weak magnets' moments several times too large. Its competing phases and elements may have used any of our builds. Put on one zero, their energies agreed within 0.13 meV per atom in nine of ten, but about one magnetic run in fifty ended in another state."}, "notes": ["The moments are spins alone, and a site's is that within a sphere whose radius is about 0.4 of its atom's shortest bond.", "A label such as La1 counts that element's sites, in the structure's order.", "The polarisation is averaged over about 0.1 eV.", "r²SCAN can give a metal moments that are too large, or that the real one lacks, and can choose the wrong order."], "caution": "Some of these results are doubtful; see the notes after them.", "structure": {"cell": {"a": 3.762, "c": 35.899}, "sites": [["La", "4e", 0, 0, 0.1465], ["La", "4e", 0, 0, 0.4264], ["Y", "2a", 0, 0, 0], ["Y", "4e", 0, 0, 0.283]], "relaxed_in": "r²SCAN", "starting_structure": "a calculated one from the Alexandria database"}, "values": {"magnetic_order": "ferromagnetic", "kind_of_order_is_decided_in_this_method": true, "net_moment_μB_per_formula_unit": 0.66, "magnetisation_T": 0.03, "site_moments_μB": {"La1": 0.04, "La2": -0.16, "Y1": 0.65}, "spin_polarisation_at_fermi_level_percent": 22, "list_of_orders": [{"order": "parallel spins", "energy_meV_per_magnetic_atom": 0}, {"order": "spins opposed in all of the Y2–Y2 pairs at 3.56 Å and none of the Y1–Y1 pairs at 3.76 Å (0.4 to 0.7 μB on only 2/3 of the Y)", "energy_meV_per_magnetic_atom": 44}, {"order": "spins opposed in half of the Y1–Y1 pairs at 3.76 Å (0.3 μB on only 1/3 of the Y)", "energy_meV_per_magnetic_atom": 78}]}, "ground_state": {"method": "r²SCAN", "program": "dft", "energy_above_hull_meV_per_atom": 15}, "notes_on_the_results": {"notes": ["By their coarse meshes of k-points, the list's energies can be several meV off.", "This is the lowest state found from six collinear starts. The list's distances and energies, per magnetic atom, are from rougher runs with fewer k-points, on the structure relaxed from parallel spins. With the two compared states relaxed and with the full k-points, the best other state of short period (spins opposed in half of the Y1–Y1 pairs at 3.76 Å) lies 45 meV per magnetic atom higher. An order that turns over less often, as with two layers up and two down, or unevenly, as with one spin in four, lies closer to parallel spins, at +25 meV per magnetic atom with the full k-points, but isn't counted as the best other state. The list leaves out further states, from +83 up. The atoms that count as magnetic here are 1/3 of the Y.", "The best other state, which lay at +78 meV per magnetic atom in the rougher runs, has relaxed into a structure that differs from the ground state's by a strain of up to 2.9% and shifts of up to 0.06 Å. A start with parallel spins that is relaxed from there reaches no clearly lower form."]}}